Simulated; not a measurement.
{"film": "amorphous In–Zn oxide (In:Zn = 1:3)", "defect": "two H in an oxygen vacancy", "method": "Plane-wave PAW DFT in VASP 6.6.1, with the potentials In_d, Ga_d_GW, Zn, O and H, at 450 eV, in a periodic amorphous cell of about 72 metal atoms, made self-consistent at the one k-point (¼, ¼, ¼). Each run begins with a rough one in PBEsol, which in a charged cell gives a BRMIX warning, as it starts from neutral atoms. Every run is a single point at a structure that r²SCAN relaxed in our DFT code, in a cell that a learned potential had quenched. A defect's structure is a minimum from a search about one site. It needn't be the lowest there, nor its charge the stable one. The cell has one defect for about 100 O, and a uniform background cancels any charge. Its O are matched to the perfect film's by the least movement, which also names any vacant site, and a distance from the defect is from the nearest of that site and its H. r²SCAN and LAK are meta-GGAs, and HSE06 is a screened hybrid. A quadrupole coupling, as NMR sees it, is C_Q = eQV_zz/h, where V_zz is the largest principal value in size of the electric field gradient at the nucleus, with the atoms at rest and no spin. η is that tensor's asymmetry, from 0 to 1, and near 1 the sign of C_Q means little. Q is 2.85783 for ²H, −25.58 for ¹⁷O, 772 for ¹¹⁵In, 107 for ⁷¹Ga and 122 for ⁶⁷Zn, in mb (Pyykkö, Mol. Phys. 116, 1328, 2018), the last good to 8%. The cores are frozen, so their polarisation is left out. The atoms described are any H, any hydroxyl's O, the nearest metal to any H on metal and, where electrons are trapped, the nearby metal or pair of metals whose spheres gain most s electrons in r²SCAN. Beside an H, those must also match the metals that hold the electrons in our DFT code. If that leaves no O or no metal, the most changed one is added, which is that within 4 Å whose 1s level the defect moves most, up or down. In, Ga and Zn count as bonded to O within 2.65, 2.35 and 2.5 Å, and to H within 2.45, 2.2 and 2.25, and H to O within 1.3.", "film's_making": "The film is modelled by 7 cubic, periodic and stoichiometric cells of 153 atoms, with no surface and no hydrogen of their own. A learned potential cooled each from a melt, at 30 K/ps from 1,900 to 700 K, at no pressure. Most compositions were cooled more slowly, but those like this one then tend to crystallise. 3 more of this film's cells were dropped for beginning to crystallise. r²SCAN relaxed the cells to zero pressure, though a cube keeps a shear stress of about 1 GPa, and aged them: it put a vacancy (neutral, and +2) or a proton at each O, or a hydride beside each metal atom, relaxed, undid that and relaxed again, and kept any form that was over 0.04 eV lower with no O–O or metal–metal bond. A wider search can still find lower ones. A sputtered or ALD film isn't made so, and its structure may differ.", "known_errors": "Against PySCF's r²SCAN with all electrons in 11 small molecules, the gradients at In, Ga and Zn were on average 10 to 12% too small with the usual potentials, and 2 to 4% with semicore ones, which free the next s and p shells. With either they were about 4% too small at O, and 3% too large at H. In four cells of amorphous InGaZnO₄, semicore potentials raised In's by 10%, Ga's by 9% and Zn's by 4%. No value here is corrected for that. In five defects' cells with the usual potentials, a cutoff of 600 eV or four k-points moved an element's in r²SCAN by under 1% on average. No larger cell was tried, and no second code has repeated a film.", "lab_check": "Against seven measured couplings of Zn, Ga and O in crystalline oxides and hydroxides, r²SCAN's median miss was 20%, which misses our bar of 15%, LAK's 20% and HSE06's 18%. r²SCAN's were 20 to 26% too small at three Ga, 43% at the one Zn, and up to 17% too large at three O. With semicore potentials, which we tried afterwards, its median miss was 18%. We found none at In or H, or in a film.", "series": "Quadrupole couplings: pairs of H in oxygen vacancies in amorphous In–Zn oxide (In:Zn = 1:3)", "cell": {"name": "cell 7, site 131", "atoms_with_no_defect": "In18 Zn54 O81", "side_Å": 12.42, "film's_density_g/cm³": 6.03}, "charge": "0", "hydrogen_is": "two H on metals", "metals_about_the_vacant_site_in_the_perfect_film": "InZn3", "atoms_within_4_Å_of_the_defect_or_described_below,_by_their_numbers_in_this_cell,_xyz_in_Å": "the vacant site: 0.52 -0.01 0.18; H 152: 0.00 0.00 0.00; H 153: 1.17 0.69 2.23; Zn 65: 2.51 0.40 1.23; Zn 35: 1.68 2.28 2.92; In 13: -0.53 -1.60 0.68; Zn 53: -0.46 1.71 0.77; Zn 40: 1.24 -0.26 -1.82; O 81: 2.36 0.83 -0.66; O 106: 3.40 1.85 2.20; O 150: -1.29 1.34 2.48; O 86: 0.63 -1.90 2.36; O 103: -1.57 2.07 -0.83; O 115: 1.04 2.95 0.64; O 73: -2.33 -1.40 -0.60; O 74: 0.76 2.20 4.71; O 131: 0.35 -1.97 -2.28; Zn 42: -2.86 0.49 -1.21; O 127: 2.71 -0.70 4.61; O 137: 0.63 1.41 -2.80; O 111: 3.46 -1.32 1.25; In 15: 2.52 -2.12 3.09; Zn 60: -1.67 -0.42 3.36; In 6: 1.62 2.74 -1.34; In 1: 1.09 0.19 5.53; Zn 43: -1.01 2.73 3.87; Zn 58: -1.61 -1.94 -2.36; O 112: 0.03 -3.54 0.10; O 140: -0.54 -1.12 4.81; O 122: -2.04 -2.02 2.18; O 101: -2.23 -0.19 -3.07; O 105: 1.98 4.35 3.19; O 125: 2.86 -0.78 -2.84; Zn 71: 4.06 0.45 -1.51; O 96: -3.77 1.20 0.54", "nuclei": [{"nucleus": "²H of atom 152", "is": "an H on metal", "neighbours_(and_how_many_O_each_metal_has)": "In at 1.82 Å (4 O), Zn at 1.93 Å (3 O), Zn at 2.22 Å (4 O); nearest O at 2.58 and 2.73 Å", "C_Q_MHz": {"r²SCAN": 0.046, "LAK": 0.047, "HSE06": 0.047}, "η": {"r²SCAN": 0.52, "LAK": 0.51, "HSE06": 0.57}}, {"nucleus": "²H of atom 153", "is": "an H on metal", "neighbours_(and_how_many_O_each_metal_has)": "Zn at 1.69 Å (3 O), Zn at 1.81 Å (4 O); nearest O at 2.52 and 2.56 Å", "C_Q_MHz": {"r²SCAN": -0.03, "LAK": -0.031, "HSE06": -0.031}, "η": {"r²SCAN": 0.96, "LAK": 0.96, "HSE06": 0.97}}, {"nucleus": "¹⁷O of atom 106", "is": "the most changed O within 4 Å", "neighbours_(and_how_many_O_each_metal_has)": "Zn at 1.92 Å (4 O), Zn at 1.93 Å (4 O), Zn at 1.96 Å (3 O), Zn at 1.97 Å (4 O)", "from_the_defect_Å": 2.51, "in_the_perfect_film": "Zn at 1.86 Å (4 O), Zn at 1.96 Å (4 O), Zn at 2.03 Å (4 O), Zn at 2.04 Å (4 O)", "moved_from_there_Å": 0.35, "in_the_perfect_film_in_r²SCAN": {"C_Q_MHz": 1.66, "η": 0.59}, "C_Q_MHz": {"r²SCAN": -0.94, "LAK": -1.03, "HSE06": -0.93}, "η": {"r²SCAN": 0.38, "LAK": 0.51, "HSE06": 0.26}}, {"nucleus": "¹¹⁵In of atom 13", "is": "the nearest metal to an H on metal", "neighbours": "O at 2.07, 2.10, 2.17 and 2.21 Å; H at 1.82 Å; nearest metal Zn at 3.13 Å", "from_the_defect_Å": 1.82, "in_the_perfect_film": "O at 2.06, 2.07, 2.09, 2.16 and 2.19 Å; nearest metal Zn at 3.17 Å", "moved_from_there_Å": 0.12, "in_the_perfect_film_in_r²SCAN": {"C_Q_MHz": 178, "η": 0.11}, "C_Q_MHz": {"r²SCAN": -177, "LAK": -177, "HSE06": -186}, "η": {"r²SCAN": 0.99, "LAK": 0.99, "HSE06": 0.98}}, {"nucleus": "⁶⁷Zn of atom 65", "is": "the nearest metal to an H on metal", "neighbours": "O at 1.94, 1.96 and 1.97 Å; H at 1.69 Å; nearest metal Zn at 2.66 Å", "from_the_defect_Å": 1.69, "in_the_perfect_film": "O at 1.95, 1.96, 1.96 and 2.04 Å; nearest metal Zn at 2.92 Å", "moved_from_there_Å": 0.37, "in_the_perfect_film_in_r²SCAN": {"C_Q_MHz": 17.7, "η": 0.38}, "C_Q_MHz": {"r²SCAN": -12.8, "LAK": -13.1, "HSE06": -13.2}, "η": {"r²SCAN": 0.75, "LAK": 0.75, "HSE06": 0.66}}], "other_atoms_within_4_Å": {"columns": "the atom (and its neighbours), its distance from the defect in Å, C_Q in MHz in the perfect film in r²SCAN, the same here in r²SCAN, LAK and HSE06, and η here in r²SCAN", "rows": ["Zn 35 (4 O and 1 H, was 4 O) 1.81 39.2 30.3 31.1 31.0 0.58", "Zn 53 (3 O and 1 H, was 4 O) 1.93 -6.6 29.0 29.4 29.5 0.38", "Zn 40 (4 O and 1 H, was 5 O) 2.13 17.3 -19.1 -19.5 -19.9 0.61", "O 81 (InZn3) 2.18 -3.84 -1.56 -1.50 -1.65 0.60", "O 150 (Zn4) 2.56 -1.57 2.32 2.28 2.34 0.79", "O 86 (In3) 2.65 3.87 4.88 4.53 5.11 0.37", "O 103 (InZn3) 2.73 -1.75 -1.58 -1.46 -1.59 0.88", "O 115 (InZn3) 2.77 4.27 4.73 4.48 4.89 0.36", "O 73 (In2Zn2) 2.78 1.76 2.09 1.96 2.20 0.73", "O 74 (In2Zn2) 2.93 -2.43 -2.76 -2.61 -3.01 0.28", "O 131 (Zn4) 3.04 1.91 2.30 2.18 2.37 0.62", "Zn 42 (5 O) 3.14 11.5 -11.6 -11.9 -11.8 0.95", "O 127 (In3) 3.15 4.55 4.70 4.23 5.05 0.73", "O 137 (InZn3, was InZn4) 3.19 1.99 2.83 2.71 2.93 0.14", "O 111 (InZn3) 3.20 -2.21 -2.59 -2.42 -2.66 0.90", "In 15 (6 O) 3.23 205 192 192 200 0.77", "Zn 60 (4 O) 3.25 11.8 -12.7 -12.9 -13.2 0.85", "In 6 (5 O) 3.33 351 312 308 329 0.65", "In 1 (5 O) 3.33 -106 105 104 110 0.77", "Zn 43 (4 O) 3.41 10.2 9.7 9.9 9.8 0.82", "Zn 58 (4 O) 3.46 17.0 14.1 14.5 14.5 0.63", "O 112 (InZn3) 3.54 2.16 2.53 2.39 2.65 0.68", "O 140 (In3Zn) 3.58 4.10 3.92 3.70 4.10 0.35", "O 122 (In3Zn) 3.61 -2.12 -2.00 -1.85 -2.14 0.71", "O 101 (Zn4) 3.81 1.81 1.60 1.54 1.62 0.29", "O 105 (InZn3) 3.87 -1.70 -1.91 -1.78 -2.07 0.89", "O 125 (Zn4) 3.89 3.73 3.54 3.35 3.66 0.30", "Zn 71 (5 O, was 4 O) 3.95 -22.9 -21.7 -22.2 -22.3 0.74", "O 96 (In2Zn2, was InZn2) 3.99 -2.30 -1.67 -1.57 -1.62 0.67"]}, "run_times": ["r²SCAN ground state, with core levels and field gradients, in VASP, 2 runs (153 to 154 atoms): 355 to 528 s each on 16 vCPUs (AMD EPYC, Intel Xeon).", "LAK ground state, with core levels and field gradients, in VASP (154 atoms): 582 s on 16 vCPUs (Intel Xeon).", "HSE06 ground state, with core levels and field gradients, in VASP (154 atoms): 1,907 s on 16 vCPUs (AMD EPYC)."]}